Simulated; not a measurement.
{"formula": "Y7Te2", "space_group": "Pnma", "property": "magnetic moments under pressure", "method": {"name": "r²SCAN+rVV10, from cells of slightly less and more volume with the shape and atoms relaxed, at 0 K", "program": "dft", "known_error": "In our tests of r²SCAN on three strongly magnetic metals, the net moment's fall with pressure was within 12% of the measured one in two of them, but three times too small in YFe₂, and in 29 crystals whose d ln m/d ln V was 1 or more, another meta-GGA found no magnetic order in half, and typically differed by a factor of two in the rest."}, "notes": ["The values leave out spin–orbit coupling.", "The remaining notes are on the crystal's structure and ground state.", "r²SCAN+rVV10 can give a metal moments that are too large, or that the real one lacks, and can choose the wrong order."], "caution": "Some of these results are doubtful; see the notes after them.", "structure": {"cell": {"a": 23.055, "b": 3.957, "c": 12.231}, "sites": [["Y", "4c", 0.0251, 0.25, 0.1118], ["Y", "4c", 0.0992, 0.25, 0.8513], ["Y", "4c", 0.1712, 0.25, 0.507], ["Y", "4c", 0.2789, 0.25, 0.2333], ["Y", "4c", 0.3458, 0.25, 0.566], ["Y", "4c", 0.4291, 0.25, 0.1371], ["Y", "4c", 0.4475, 0.25, 0.8582], ["Te", "4c", 0.1433, 0.25, 0.2576], ["Te", "4c", 0.2313, 0.25, 0.9353]], "relaxed_in": "r²SCAN+rVV10", "starting_structure": "a calculated one from the Materials Project"}, "values": {"log_moment_slope_with_log_volume": 1.35, "hydrostatic_bulk_modulus_GPa": 46.0}, "ground_state": {"method": "r²SCAN+rVV10", "program": "dft", "energy_above_hull_meV_per_atom": 51, "magnetic_order": "ferrimagnetic", "kind_of_order_is_decided_in_this_method": false}, "notes_on_the_results": {"notes": ["With 2% less and more volume (steps of 0.02 in ln V), and the shape and atoms relaxed, in the same magnetic order, the pressure changes by +0.97 and −0.87 GPa, which is a bulk modulus of 46.0 GPa. Each 1% of volume changes a by 0.24%, b by 0.29% and c by 0.47%.", "The integral of the spin density's size, which is 0.39 μB per atom, changes by −2.78% when squeezed and by +2.61% when stretched, so d ln m/d ln V is 1.35. The net moment changes by +0.040 and −0.039 μB per formula unit.", "Its elastic constants didn't settle whether the structure is mechanically stable, and these results are for it with its symmetry kept.", "The remaining notes are on the crystal's structure and ground state.", "The magnetic order is undecided, since the lowest states are too close to rank with confidence.", "In its magnetic order, a distortion shifts atoms by up to 0.03 Å, which is averaged out in the structure that is given."]}, "run_times": {"this_property": ["r²SCAN+rVV10 relaxation in a fixed cell, 9 runs (36 atoms, 96 k-points, spin-polarised): from 7.2 min to 17 min (both of those: 5 steps) on 16 vCPUs, summing to 95 min."]}}